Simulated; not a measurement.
{"material": "Nb₃Sb on diamond(001)", "family": "contacts to diamond", "design": {"semiconductor": "diamond", "face": "(001)", "contact": "Nb3Sb", "termination": null}, "name": "Nb₃Sb on diamond(001)", "semiconductor": "diamond", "semiconductor_face": "(001)", "contact": "Nb3Sb", "contact_structure": "relaxed from COD 1538942", "contact_space_group": "Pm-3n", "spin": "none, so any magnetic order is left out", "terminating_element": null, "segregated_element": null, "method": "Periodic cells of alternating semiconductor and contact, each with two interfaces and its own orientation of the contact, which takes the strain. The learned potential PET-MAD chose each cell's endings and arrangement. Our DFT code then relaxed all but the semiconductor's middle in r²SCAN (PAW, 480 eV). A barrier joins r²SCAN's Fermi level to the bulk's HSE06 band edges through the electrostatic potential in that middle, with spin–orbit coupling in the valence edge. It and the interface energy are means of the cell's two interfaces. The interface energy is against the bulk semiconductor and the strained contact, whose strain energy is the learned potential's, at the chemical potentials given, which are in the middle of any range that is left free, and against the pure element for any added atoms. That with no reservoir has each cell at the potentials that favour it least, of those that the two crystals allow. A relaxation has settled once its forces are under 0.12 eV/Å and the next step promises under 0.03 eV, or once they are under 0.35 eV/Å and two steps have gained under 0.03 eV.", "check_against_measurements": {"summary": "This method failed its comparison with measurements on such contacts. Against published hole barriers of 38 contacts on bare or terminated diamond, it was 0.62 eV off (root mean square), and 0.31 eV too high on average. The difference between two contacts or terminations was 0.66 eV off, which ties with the 0.67 eV of predicting none. Compounds and interface energies are unchecked. That comparison came before terminated faces were made to keep their order, and a rerun of most of those cases was no better. The calculated gap is 5.30 eV, against a measured 5.47 (as quoted by Baumann and Nemanich, Journal of Applied Physics 83, 2072, 1998). So these values are this method's, and aren't known to be a real contact's.", "properties": {}}, "notes": ["every interface is clean and at 0 K; the search lets the outer 3 to 4 Å of each crystal mix, which for a reactive metal can take up most or all of the contact, as that may be only 11 Å thick", "the search is short and can miss the lowest arrangement, and the barriers have no image lowering or band bending", "the k-mesh is shifted to leave out the zone's centre, so states at a band's very edge aren't sampled; a negative barrier means that the Fermi level lies in the band, and its size is rough", "VASP supplied the band edges' small steps from the k-mesh to the true extrema, and the spin–orbit shift"], "electron_barrier_eV": 3.81, "hole_barrier_eV": 1.49, "hse06_band_gap_eV": 5.3, "interface_energy_J_per_m2": 3.79, "interface_energy_with_no_reservoir_J_per_m2": 3.94, "values_are": "means over the cells", "cells_without_a_result": 0, "barrier_standard_error_eV": 0.25, "barrier_standard_error_is": "from these cells' scatter", "chemical_potentials_against_the_elements_eV": {"C": 0.0, "Nb": -0.24, "Sb": -0.73}, "cells": [{"contact_face": "(110)", "contact_strains_percent": [1.1, -4.6], "area_angstrom2": 38.0, "formula": "C132Nb24Sb6", "electron_barrier_eV": 3.84, "hole_barrier_eV": 1.46, "interface_energy_J_per_m2": 3.73, "k_mesh": [6, 4, 1], "largest_force_eV_per_angstrom": 0.249, "relaxation_settled": true, "thickest_mixed_layer_angstrom": 0.0, "contact_atoms": 30, "contact_atoms_over_3.6_angstrom_from_the_semiconductors": 18, "structure_from_the_learned_potential": {"lattice_angstrom": [[5.035, 0.0, 0.0], [0.0, 7.553, 0.0], [1.259, 1.246, 34.479]], "species": ["Sb", "Sb", "Nb", "Nb", "Nb", "Nb", "Nb", "Nb", "C", "C", "C", "C", "C", "C", "C", "C", "C", "C", "C", "C", "C", "C", "C", "C", "C", "C", "C", "C", "C", "C", "C", "C", "C", "C", "C", "C", "C", "C", "C", "C", "C", "C", "C", "C", "C", "C", "C", "C", "C", "C", "C", "C", "C", "C", "C", "C", "C", "C", "C", "C", "C", "C", "C", "C", "C", "C", "C", "C", "C", "C", "C", "C", "C", "C", "C", "C", "C", "C", "C", "C", "C", "C", "C", "C", "C", "C", "C", "C", "C", "C", "C", "C", "C", "C", "C", "C", "C", "C", "C", "C", "C", "C", "C", "C", "C", "C", "C", "C", "C", "C", "C", "C", "C", "C", "C", "C", "C", "C", "C", "C", "C", "C", "C", "C", "C", "C", "C", "C", "C", "C", "C", "C", "C", "C", "C", "C", "C", "C", "C", "C", "Nb", "Nb", "Nb", "Nb", "Nb", "Nb", "Sb", "Sb", "Nb", "Nb", "Nb", "Nb", "Nb", "Nb", "Sb", "Sb", "Nb", "Nb", "Nb", "Nb", "Nb", "Nb"], "cartesian_positions_angstrom": [[1.263, 1.86, -13.906], [3.781, 5.714, -13.905], [1.262, 4.647, -13.024], [3.78, 2.926, -13.025], [2.522, 7.564, -11.899], [0.004, 7.564, -11.899], [1.259, 2.611, -11.017], [3.778, 4.972, -11.011], [2.518, 3.781, -9.788], [5.031, 3.774, -9.781], [2.518, 0.861, -9.766], [-0.002, 6.694, -9.771], [5.042, 0.85, -9.768], [2.519, 6.7, -9.768], [3.784, 1.161, -8.951], [3.772, 3.758, -8.95], [1.261, 3.793, -8.952], [1.258, 6.389, -8.95], [3.776, 6.394, -8.914], [1.256, 1.162, -8.915], [3.775, 2.463, -8.066], [1.257, 5.087, -8.069], [3.775, 5.063, -8.041], [1.26, 2.49, -8.04], [3.781, 0.009, -7.929], [1.259, 7.545, -7.926], [5.039, 2.496, -7.148], [5.032, 5.059, -7.154], [2.518, 5.054, -7.155], [2.514, 2.49, -7.15], [5.032, 0.001, -7.069], [2.522, 7.556, -7.073], [0.003, 3.779, -6.265], [2.515, 3.772, -6.267], [2.521, 6.29, -6.218], [5.034, 1.262, -6.217], [5.032, 6.29, -6.215], [2.517, 1.264, -6.212], [3.775, 3.779, -5.357], [1.259, 3.777, -5.356], [3.778, 6.285, -5.332], [1.259, 1.268, -5.335], [1.258, 6.283, -5.334], [3.777, 1.269, -5.337], [3.773, 2.518, -4.451], [1.261, 2.52, -4.448], [1.259, 5.031, -4.446], [1.263, 0.001, -4.445], [3.774, 5.037, -4.448], [3.776, 7.553, -4.452], [2.518, 0.0, -3.561], [2.518, 2.518, -3.561], [2.518, 5.036, -3.561], [0.0, 0.0, -3.561], [0.0, 2.518, -3.561], [0.0, 5.036, -3.561], [2.518, 1.259, -2.67], [2.518, 3.777, -2.67], [2.518, 6.294, -2.67], [0.0, 1.259, -2.67], [0.0, 3.777, -2.67], [5.036, 6.294, -2.67], [3.777, 6.294, -1.78], [3.777, 1.259, -1.78], [3.777, 3.777, -1.78], [1.259, 6.294, -1.78], [1.259, 1.259, -1.78], [1.259, 3.777, -1.78], [3.777, 7.553, -0.89], [3.777, 2.518, -0.89], [3.777, 5.036, -0.89], [1.259, 7.553, -0.89], [1.259, 2.518, -0.89], [1.259, 5.036, -0.89], [0.0, 5.036, 0.0], [0.0, 0.0, 0.0], [0.0, 2.518, 0.0], [2.518, 5.036, 0.0], [2.518, 0.0, 0.0], [2.518, 2.518, 0.0], [0.0, 6.294, 0.89], [0.0, 1.259, 0.89], [0.0, 3.777, 0.89], [2.518, 6.294, 0.89], [2.518, 1.259, 0.89], [2.518, 3.777, 0.89], [1.259, 3.777, 1.78], [1.259, 6.294, 1.78], [1.259, 1.259, 1.78], [3.777, 3.777, 1.78], [3.777, 6.294, 1.78], [3.777, 1.259, 1.78], [1.259, 5.036, 2.67], [1.259, 7.553, 2.67], [1.259, 2.518, 2.67], [3.777, 5.036, 2.67], [3.777, 7.553, 2.67], [3.777, 2.518, 2.67], [2.518, 2.518, 3.561], [2.518, 5.036, 3.561], [2.518, 0.0, 3.561], [5.036, 2.518, 3.561], [5.036, 5.036, 3.561], [5.036, 0.0, 3.561], [2.515, 3.769, 4.441], [5.035, 6.304, 4.44], [0.008, 3.765, 4.441], [2.521, 6.306, 4.44], [0.003, 1.26, 4.466], [2.518, 1.254, 4.463], [3.782, 3.77, 5.323], [1.256, 3.77, 5.33], [3.778, 6.302, 5.322], [1.263, 6.303, 5.329], [1.263, 1.258, 5.369], [3.775, 1.259, 5.368], [3.776, 5.039, 6.176], [1.258, 5.034, 6.181], [3.781, 7.532, 6.258], [1.259, 7.54, 6.262], [3.78, 2.535, 6.26], [1.264, 2.536, 6.26], [2.519, 5.047, 7.025], [-0.001, 5.026, 7.029], [2.517, 2.546, 7.145], [5.04, 7.523, 7.146], [2.518, 7.51, 7.164], [0.008, 2.572, 7.162], [2.517, 3.878, 8.012], [-0.003, 6.194, 8.014], [2.525, 6.21, 8.038], [2.528, 1.242, 8.05], [0.011, 1.281, 8.047], [0.001, 3.867, 8.043], [3.78, 5.891, 8.869], [3.778, 4.181, 8.861], [1.258, 4.183, 8.86], [1.263, 5.894, 8.862], [3.784, 1.261, 8.882], [1.268, 1.259, 8.881], [2.524, 2.441, 10.113], [0.006, 0.092, 10.117], [3.781, 5.039, 11.0], [1.263, 5.039, 10.998], [2.524, 0.403, 12.129], [0.007, 2.117, 12.13], [2.524, 3.186, 13.01], [0.006, 6.888, 13.011], [2.523, 5.986, 13.953], [0.006, 4.088, 13.954], [3.782, 1.257, 14.884], [1.265, 1.257, 14.885], [2.523, 4.102, 15.828], [0.005, 5.968, 15.828], [0.005, 3.147, 16.791], [2.522, 6.921, 16.793], [2.522, 2.189, 17.756], [0.005, 0.324, 17.756], [3.782, 5.032, 18.703], [1.264, 5.032, 18.704], [2.523, 0.306, 19.627], [0.004, 2.209, 19.63]]}, "structure_relaxed_in_r2scan": {"lattice_angstrom": [[5.035, 0.0, 0.0], [0.0, 7.553, 0.0], [1.257, 1.258, 34.295]], "species": ["Sb", "Sb", "Nb", "Nb", "Nb", "Nb", "Nb", "Nb", "C", "C", "C", "C", "C", "C", "C", "C", "C", "C", "C", "C", "C", "C", "C", "C", "C", "C", "C", "C", "C", "C", "C", "C", "C", "C", "C", "C", "C", "C", "C", "C", "C", "C", "C", "C", "C", "C", "C", "C", "C", "C", "C", "C", "C", "C", "C", "C", "C", "C", "C", "C", "C", "C", "C", "C", "C", "C", "C", "C", "C", "C", "C", "C", "C", "C", "C", "C", "C", "C", "C", "C", "C", "C", "C", "C", "C", "C", "C", "C", "C", "C", "C", "C", "C", "C", "C", "C", "C", "C", "C", "C", "C", "C", "C", "C", "C", "C", "C", "C", "C", "C", "C", "C", "C", "C", "C", "C", "C", "C", "C", "C", "C", "C", "C", "C", "C", "C", "C", "C", "C", "C", "C", "C", "C", "C", "C", "C", "C", "C", "C", "C", "Nb", "Nb", "Nb", "Nb", "Nb", "Nb", "Sb", "Sb", "Nb", "Nb", "Nb", "Nb", "Nb", "Nb", "Sb", "Sb", "Nb", "Nb", "Nb", "Nb", "Nb", "Nb"], "cartesian_positions_angstrom": [[1.26, 1.877, -13.845], [3.778, 5.678, -13.845], [1.261, 4.658, -12.83], [3.778, 2.897, -12.83], [2.52, 7.554, -11.922], [0.001, 7.555, -11.922], [1.26, 2.527, -10.986], [3.779, 5.031, -10.986], [2.52, 3.777, -9.795], [5.037, 3.777, -9.794], [2.511, 0.832, -9.735], [-0.005, 6.721, -9.736], [5.044, 0.833, -9.735], [2.526, 6.72, -9.736], [3.777, 1.168, -8.927], [3.778, 3.767, -8.947], [1.261, 3.789, -8.948], [1.26, 6.382, -8.926], [3.778, 6.404, -8.881], [1.26, 1.153, -8.88], [3.777, 2.47, -8.071], [1.26, 5.081, -8.066], [3.776, 5.068, -8.039], [1.258, 2.49, -8.04], [3.779, 0.014, -7.908], [1.26, 7.54, -7.91], [5.034, 2.5, -7.154], [5.037, 5.052, -7.155], [2.517, 5.051, -7.153], [2.52, 2.5, -7.158], [5.037, 0.001, -7.056], [2.52, 7.553, -7.057], [0.002, 3.776, -6.27], [2.514, 3.774, -6.271], [2.521, 6.285, -6.213], [5.034, 1.268, -6.211], [5.035, 6.286, -6.213], [2.52, 1.269, -6.214], [3.775, 3.779, -5.37], [1.259, 3.776, -5.364], [3.778, 6.279, -5.329], [1.261, 1.273, -5.332], [1.26, 6.287, -5.332], [3.776, 1.27, -5.328], [3.776, 2.528, -4.454], [1.26, 2.525, -4.451], [1.26, 5.031, -4.453], [1.259, 0.003, -4.446], [3.776, 5.027, -4.452], [3.776, 7.551, -4.449], [2.518, 0.0, -3.561], [2.518, 2.518, -3.561], [2.518, 5.036, -3.561], [0.0, 0.0, -3.561], [0.0, 2.518, -3.561], [0.0, 5.036, -3.561], [2.518, 1.259, -2.67], [2.518, 3.777, -2.67], [2.518, 6.294, -2.67], [0.0, 1.259, -2.67], [0.0, 3.777, -2.67], [5.036, 6.294, -2.67], [3.777, 6.294, -1.78], [3.777, 1.259, -1.78], [3.777, 3.777, -1.78], [1.259, 6.294, -1.78], [1.259, 1.259, -1.78], [1.259, 3.777, -1.78], [3.777, 7.553, -0.89], [3.777, 2.518, -0.89], [3.777, 5.036, -0.89], [1.259, 7.553, -0.89], [1.259, 2.518, -0.89], [1.259, 5.036, -0.89], [0.0, 5.036, 0.0], [0.0, 0.0, 0.0], [0.0, 2.518, 0.0], [2.518, 5.036, 0.0], [2.518, 0.0, 0.0], [2.518, 2.518, 0.0], [0.0, 6.294, 0.89], [0.0, 1.259, 0.89], [0.0, 3.777, 0.89], [2.518, 6.294, 0.89], [2.518, 1.259, 0.89], [2.518, 3.777, 0.89], [1.259, 3.777, 1.78], [1.259, 6.294, 1.78], [1.259, 1.259, 1.78], [3.777, 3.777, 1.78], [3.777, 6.294, 1.78], [3.777, 1.259, 1.78], [1.259, 5.036, 2.67], [1.259, 7.553, 2.67], [1.259, 2.518, 2.67], [3.777, 5.036, 2.67], [3.777, 7.553, 2.67], [3.777, 2.518, 2.67], [2.518, 2.518, 3.561], [2.518, 5.036, 3.561], [2.518, 0.0, 3.561], [5.036, 2.518, 3.561], [5.036, 5.036, 3.561], [5.036, 0.0, 3.561], [2.519, 3.767, 4.44], [5.03, 6.305, 4.439], [-0.005, 3.766, 4.443], [2.521, 6.305, 4.442], [0.001, 1.259, 4.469], [2.519, 1.258, 4.472], [3.773, 3.768, 5.33], [1.259, 3.774, 5.319], [3.777, 6.303, 5.327], [1.256, 6.298, 5.319], [1.258, 1.259, 5.378], [3.78, 1.258, 5.377], [3.775, 5.037, 6.173], [1.258, 5.035, 6.172], [3.771, 7.537, 6.268], [1.261, 7.532, 6.261], [3.778, 2.531, 6.269], [1.257, 2.54, 6.261], [2.517, 5.046, 7.023], [-0.001, 5.024, 7.023], [2.515, 2.552, 7.152], [5.036, 7.521, 7.149], [2.514, 7.51, 7.182], [0.002, 2.561, 7.18], [2.517, 3.886, 7.999], [-0.0, 6.186, 7.997], [2.516, 6.206, 8.038], [2.518, 1.252, 8.062], [-0.001, 1.267, 8.062], [-0.0, 3.865, 8.037], [3.781, 5.868, 8.85], [3.772, 4.201, 8.852], [1.262, 4.204, 8.851], [1.253, 5.871, 8.853], [3.776, 1.26, 8.911], [1.259, 1.258, 8.91], [2.516, 2.51, 10.102], [-0.001, 0.009, 10.102], [3.776, 5.036, 11.038], [1.258, 5.036, 11.039], [2.517, 0.379, 11.946], [-0.001, 2.14, 11.946], [2.517, 3.16, 12.961], [-0.001, 6.912, 12.961], [2.517, 5.987, 13.89], [-0.001, 4.085, 13.89], [3.776, 1.259, 14.797], [1.258, 1.259, 14.797], [2.517, 4.11, 15.748], [-0.001, 5.962, 15.748], [-0.001, 3.148, 16.706], [2.517, 6.924, 16.706], [2.517, 2.185, 17.664], [-0.001, 0.334, 17.663], [3.776, 5.036, 18.614], [1.258, 5.036, 18.614], [2.517, 0.308, 19.522], [-0.001, 2.211, 19.522]]}}, {"contact_face": "(100)", "contact_strains_percent": [-4.6, -4.6], "area_angstrom2": 25.4, "formula": "C88Nb16Sb5", "electron_barrier_eV": 3.37, "hole_barrier_eV": 1.93, "interface_energy_J_per_m2": 3.26, "k_mesh": [6, 6, 1], "largest_force_eV_per_angstrom": 0.329, "relaxation_settled": true, "thickest_mixed_layer_angstrom": 0.0, "contact_atoms": 21, "contact_atoms_over_3.6_angstrom_from_the_semiconductors": 13, "structure_from_the_learned_potential": {"lattice_angstrom": [[5.035, 0.0, 0.0], [0.0, 5.035, 0.0], [1.252, -0.006, 34.335]], "species": ["Nb", "Sb", "Nb", "Nb", "Nb", "C", "C", "C", "C", "C", "C", "C", "C", "C", "C", "C", "C", "C", "C", "C", "C", "C", "C", "C", "C", "C", "C", "C", "C", "C", "C", "C", "C", "C", "C", "C", "C", "C", "C", "C", "C", "C", "C", "C", "C", "C", "C", "C", "C", "C", "C", "C", "C", "C", "C", "C", "C", "C", "C", "C", "C", "C", "C", "C", "C", "C", "C", "C", "C", "C", "C", "C", "C", "C", "C", "C", "C", "C", "C", "C", "C", "C", "C", "C", "C", "C", "C", "C", "C", "C", "C", "C", "C", "Nb", "Nb", "Nb", "Sb", "Nb", "Nb", "Nb", "Sb", "Nb", "Nb", "Sb", "Nb", "Nb", "Nb", "Nb", "Sb"], "cartesian_positions_angstrom": [[1.258, 0.006, -13.54], [3.777, 0.002, -12.343], [2.488, 2.52, -11.98], [0.032, 2.521, -11.978], [1.263, 0.003, -10.845], [5.041, 3.352, -9.746], [2.508, 3.347, -9.74], [2.513, 1.688, -9.75], [0.006, 1.687, -9.744], [3.776, 3.687, -8.946], [3.774, 1.346, -8.944], [1.255, 3.681, -8.886], [1.263, 1.358, -8.892], [3.776, -0.004, -8.115], [1.255, 0.006, -8.06], [3.778, 2.518, -7.94], [1.258, 2.515, -7.902], [5.029, 5.031, -7.164], [2.519, 0.0, -7.169], [2.526, 2.518, -7.07], [5.027, 2.522, -7.064], [5.03, 1.244, -6.228], [2.523, 3.791, -6.227], [2.518, 1.245, -6.228], [5.03, 3.791, -6.218], [1.262, 3.791, -5.34], [1.255, 1.243, -5.339], [3.774, 1.243, -5.341], [3.775, 3.795, -5.332], [1.258, 2.519, -4.456], [3.777, 2.515, -4.456], [1.259, -0.002, -4.444], [3.777, 0.005, -4.44], [2.518, 2.518, -3.561], [2.518, 0.0, -3.561], [0.0, 2.518, -3.561], [0.0, 0.0, -3.561], [2.518, 3.777, -2.67], [2.518, 1.259, -2.67], [0.0, 3.777, -2.67], [0.0, 1.259, -2.67], [3.777, 1.259, -1.78], [3.777, 3.777, -1.78], [1.259, 1.259, -1.78], [1.259, 3.777, -1.78], [3.777, 2.518, -0.89], [3.777, 5.036, -0.89], [1.259, 2.518, -0.89], [1.259, 5.036, -0.89], [0.0, 0.0, 0.0], [0.0, 2.518, 0.0], [2.518, 0.0, 0.0], [2.518, 2.518, 0.0], [0.0, 1.259, 0.89], [0.0, 3.777, 0.89], [2.518, 1.259, 0.89], [2.518, 3.777, 0.89], [1.259, 3.777, 1.78], [1.259, 1.259, 1.78], [3.777, 3.777, 1.78], [3.777, 1.259, 1.78], [1.259, 0.0, 2.67], [1.259, 2.518, 2.67], [3.777, 0.0, 2.67], [3.777, 2.518, 2.67], [2.518, 2.518, 3.561], [2.518, 0.0, 3.561], [5.036, 2.518, 3.561], [5.036, 0.0, 3.561], [2.518, 3.787, 4.453], [2.519, 1.246, 4.451], [5.037, 1.25, 4.445], [-0.001, 3.788, 4.446], [3.784, 1.245, 5.337], [1.252, 3.786, 5.336], [1.254, 1.251, 5.336], [3.782, 3.79, 5.338], [3.784, 2.517, 6.174], [1.249, 2.518, 6.176], [1.254, 5.036, 6.273], [3.781, 0.001, 6.272], [2.516, 2.52, 7.008], [-0.001, 2.518, 7.043], [2.521, 5.041, 7.166], [5.032, -0.006, 7.226], [2.512, 1.36, 8.001], [2.512, 3.682, 7.998], [-0.001, 1.35, 8.052], [-0.004, 3.682, 8.057], [1.262, 3.348, 8.855], [1.261, 1.691, 8.856], [3.768, 1.692, 8.851], [3.765, 3.348, 8.854], [2.516, 5.04, 9.956], [1.284, 2.518, 11.096], [3.739, 2.519, 11.096], [-0.005, 5.036, 11.452], [2.511, 5.036, 12.647], [5.026, 1.248, 14.034], [5.028, 3.787, 14.035], [2.51, 2.518, 13.965], [2.511, 5.034, 15.342], [3.747, 2.516, 16.725], [5.03, 5.035, 16.723], [1.274, 2.518, 16.725], [2.512, 5.035, 18.103], [5.027, 1.248, 19.411], [5.028, 3.786, 19.408], [2.51, 2.517, 19.488]]}, "structure_relaxed_in_r2scan": {"lattice_angstrom": [[5.035, 0.0, 0.0], [0.0, 5.035, 0.0], [1.256, -0.003, 34.385]], "species": ["Nb", "Sb", "Nb", "Nb", "Nb", "C", "C", "C", "C", "C", "C", "C", "C", "C", "C", "C", "C", "C", "C", "C", "C", "C", "C", "C", "C", "C", "C", "C", "C", "C", "C", "C", "C", "C", "C", "C", "C", "C", "C", "C", "C", "C", "C", "C", "C", "C", "C", "C", "C", "C", "C", "C", "C", "C", "C", "C", "C", "C", "C", "C", "C", "C", "C", "C", "C", "C", "C", "C", "C", "C", "C", "C", "C", "C", "C", "C", "C", "C", "C", "C", "C", "C", "C", "C", "C", "C", "C", "C", "C", "C", "C", "C", "C", "Nb", "Nb", "Nb", "Sb", "Nb", "Nb", "Nb", "Sb", "Nb", "Nb", "Sb", "Nb", "Nb", "Nb", "Nb", "Sb"], "cartesian_positions_angstrom": [[1.258, 0.005, -13.521], [3.775, 0.005, -12.323], [2.463, 2.523, -11.984], [0.052, 2.523, -11.983], [1.258, 0.006, -10.877], [5.041, 3.326, -9.745], [2.5, 3.321, -9.741], [2.511, 1.721, -9.746], [0.016, 1.726, -9.739], [3.772, 3.679, -8.945], [3.779, 1.359, -8.945], [1.251, 3.684, -8.881], [1.266, 1.364, -8.884], [3.775, -0.0, -8.12], [1.257, 0.009, -8.069], [3.777, 2.519, -7.931], [1.259, 2.522, -7.892], [5.033, 5.034, -7.169], [2.516, 0.001, -7.168], [2.528, 2.522, -7.066], [5.026, 2.522, -7.065], [5.03, 1.249, -6.23], [2.521, 3.79, -6.223], [2.514, 1.251, -6.228], [5.03, 3.79, -6.223], [1.258, 3.79, -5.336], [1.254, 1.246, -5.334], [3.772, 1.245, -5.34], [3.776, 3.798, -5.331], [1.258, 2.519, -4.45], [3.777, 2.518, -4.454], [1.259, -0.001, -4.444], [3.776, 0.007, -4.437], [2.518, 2.518, -3.561], [2.518, 0.0, -3.561], [0.0, 2.518, -3.561], [0.0, 0.0, -3.561], [2.518, 3.777, -2.67], [2.518, 1.259, -2.67], [0.0, 3.777, -2.67], [0.0, 1.259, -2.67], [3.777, 1.259, -1.78], [3.777, 3.777, -1.78], [1.259, 1.259, -1.78], [1.259, 3.777, -1.78], [3.777, 2.518, -0.89], [3.777, 5.036, -0.89], [1.259, 2.518, -0.89], [1.259, 5.036, -0.89], [0.0, 0.0, 0.0], [0.0, 2.518, 0.0], [2.518, 0.0, 0.0], [2.518, 2.518, 0.0], [0.0, 1.259, 0.89], [0.0, 3.777, 0.89], [2.518, 1.259, 0.89], [2.518, 3.777, 0.89], [1.259, 3.777, 1.78], [1.259, 1.259, 1.78], [3.777, 3.777, 1.78], [3.777, 1.259, 1.78], [1.259, 0.0, 2.67], [1.259, 2.518, 2.67], [3.777, 0.0, 2.67], [3.777, 2.518, 2.67], [2.518, 2.518, 3.561], [2.518, 0.0, 3.561], [5.036, 2.518, 3.561], [5.036, 0.0, 3.561], [2.521, 3.79, 4.451], [2.524, 1.247, 4.45], [5.038, 1.243, 4.45], [-0.002, 3.791, 4.45], [3.784, 1.249, 5.343], [1.256, 3.788, 5.337], [1.26, 1.249, 5.337], [3.78, 3.792, 5.344], [3.784, 2.52, 6.179], [1.253, 2.518, 6.174], [1.258, 5.036, 6.278], [3.784, 0.003, 6.29], [2.517, 2.52, 7.005], [0.003, 2.518, 7.042], [2.516, 5.036, 7.188], [5.044, 0.002, 7.239], [2.516, 1.365, 8.001], [2.52, 3.673, 8.001], [-0.004, 1.358, 8.059], [-0.004, 3.679, 8.058], [1.267, 3.317, 8.856], [1.265, 1.716, 8.86], [3.765, 1.718, 8.862], [3.767, 3.317, 8.863], [2.516, 5.036, 9.994], [1.31, 2.518, 11.1], [3.721, 2.518, 11.102], [-0.002, 5.036, 11.439], [2.515, 5.037, 12.637], [5.032, 1.249, 14.031], [5.032, 3.79, 14.032], [2.515, 2.52, 14.004], [2.514, 5.038, 15.377], [3.747, 2.52, 16.751], [5.032, 5.038, 16.751], [1.281, 2.52, 16.751], [2.514, 5.038, 18.125], [5.032, 1.25, 19.47], [5.032, 3.791, 19.47], [2.514, 2.52, 19.498]]}}, {"contact_face": "(100)", "contact_strains_percent": [1.1, 1.1], "area_angstrom2": 57.1, "formula": "C170Nb38Sb12", "electron_barrier_eV": 4.23, "hole_barrier_eV": 1.07, "interface_energy_J_per_m2": 4.39, "k_mesh": [4, 4, 1], "largest_force_eV_per_angstrom": 0.22, "relaxation_settled": true, "thickest_mixed_layer_angstrom": 0.0, "contact_atoms": 50, "contact_atoms_over_3.6_angstrom_from_the_semiconductors": 34, "structure_from_the_learned_potential": {"lattice_angstrom": [[7.553, 0.0, 0.0], [0.0, 7.553, 0.0], [-0.023, 2.329, 33.692]], "species": ["Nb", "Nb", "Sb", "Sb", "Nb", "Nb", "Nb", "Nb", "Nb", "Nb", "C", "C", "C", "C", "C", "C", "C", "C", "C", "C", "C", "C", "C", "C", "C", "C", "C", "C", "C", "C", "C", "C", "C", "C", "C", "C", "C", "C", "C", "C", "C", "C", "C", "C", "C", "C", "C", "C", "C", "C", "C", "C", "C", "C", "C", "C", "C", "C", "C", "C", "C", "C", "C", "C", "C", "C", "C", "C", "C", "C", "C", "C", "C", "C", "C", "C", "C", "C", "C", "C", "C", "C", "C", "C", "C", "C", "C", "C", "C", "C", "C", "C", "C", "C", "C", "C", "C", "C", "C", "C", "C", "C", "C", "C", "C", "C", "C", "C", "C", "C", "C", "C", "C", "C", "C", "C", "C", "C", "C", "C", "C", "C", "C", "C", "C", "C", "C", "C", "C", "C", "C", "C", "C", "C", "C", "C", "C", "C", "C", "C", "C", "C", "C", "C", "C", "C", "C", "C", "C", "C", "C", "C", "C", "C", "C", "C", "C", "C", "C", "C", "C", "C", "C", "C", "C", "C", "C", "C", "C", "C", "C", "C", "C", "C", "C", "C", "C", "C", "C", "C", "Nb", "Nb", "Nb", "Nb", "Nb", "Nb", "Sb", "Sb", "Nb", "Nb", "Nb", "Nb", "Sb", "Sb", "Nb", "Nb", "Nb", "Nb", "Nb", "Nb", "Nb", "Nb", "Sb", "Sb", "Nb", "Nb", "Nb", "Nb", "Sb", "Sb", "Nb", "Nb", "Nb", "Nb", "Nb", "Nb", "Nb", "Nb", "Sb", "Sb"], "cartesian_positions_angstrom": [[5.003, 1.297, -11.608], [1.281, 5.076, -11.501], [6.917, 3.163, -10.466], [3.215, 6.938, -10.265], [3.98, 4.127, -10.126], [2.109, 2.332, -9.98], [6.071, 5.956, -9.967], [0.356, 0.253, -9.948], [5.074, 1.46, -9.022], [1.184, 5.022, -8.756], [6.316, 7.476, -8.114], [1.242, 7.379, -8.043], [3.764, 0.088, -8.033], [1.261, 2.76, -8.019], [3.761, 2.986, -7.94], [6.346, 4.622, -7.932], [3.768, 4.59, -7.923], [6.321, 2.972, -7.902], [2.515, 7.54, -7.23], [5.036, 7.506, -7.206], [7.537, 7.518, -7.194], [0.025, 2.595, -7.146], [2.494, 2.606, -7.142], [5.049, 4.959, -7.114], [5.056, 2.62, -7.068], [2.573, 4.983, -7.07], [7.496, 4.965, -7.017], [7.559, 1.266, -6.299], [2.529, 1.283, -6.295], [5.031, 6.263, -6.273], [2.545, 6.279, -6.264], [5.044, 1.274, -6.247], [7.524, 6.267, -6.236], [2.49, 3.792, -6.158], [0.032, 3.779, -6.136], [5.033, 3.791, -6.119], [1.265, 1.268, -5.38], [3.777, 1.274, -5.368], [6.308, 1.259, -5.368], [6.279, 6.293, -5.346], [3.778, 6.301, -5.349], [1.261, 6.288, -5.365], [1.266, 3.777, -5.282], [3.767, 3.789, -5.288], [6.301, 3.774, -5.284], [1.263, -0.001, -4.474], [3.783, 0.012, -4.463], [6.29, 7.552, -4.459], [6.295, 2.512, -4.44], [1.261, 2.513, -4.443], [3.776, 2.526, -4.44], [1.259, 5.046, -4.44], [3.772, 5.047, -4.432], [6.295, 5.042, -4.434], [0.0, 0.0, -3.561], [0.0, 2.518, -3.561], [0.0, 5.036, -3.561], [2.518, 0.0, -3.561], [2.518, 2.518, -3.561], [2.518, 5.036, -3.561], [5.036, 0.0, -3.561], [5.036, 2.518, -3.561], [5.036, 5.036, -3.561], [0.0, 1.259, -2.67], [0.0, 3.777, -2.67], [0.0, 6.294, -2.67], [2.518, 1.259, -2.67], [2.518, 3.777, -2.67], [2.518, 6.294, -2.67], [5.036, 1.259, -2.67], [5.036, 3.777, -2.67], [5.036, 6.294, -2.67], [1.259, 6.294, -1.78], [1.259, 1.259, -1.78], [1.259, 3.777, -1.78], [3.777, 6.294, -1.78], [3.777, 1.259, -1.78], [3.777, 3.777, -1.78], [6.294, 6.294, -1.78], [6.294, 1.259, -1.78], [6.294, 3.777, -1.78], [1.259, 7.553, -0.89], [1.259, 2.518, -0.89], [1.259, 5.036, -0.89], [3.777, 7.553, -0.89], [3.777, 2.518, -0.89], [3.777, 5.036, -0.89], [6.294, 7.553, -0.89], [6.294, 2.518, -0.89], [6.294, 5.036, -0.89], [2.518, 5.036, 0.0], [2.518, 0.0, 0.0], [2.518, 2.518, 0.0], [5.036, 5.036, 0.0], [5.036, 0.0, 0.0], [5.036, 2.518, 0.0], [7.553, 5.036, 0.0], [7.553, 0.0, 0.0], [7.553, 2.518, 0.0], [2.518, 6.294, 0.89], [2.518, 1.259, 0.89], [2.518, 3.777, 0.89], [5.036, 6.294, 0.89], [5.036, 1.259, 0.89], [5.036, 3.777, 0.89], [7.553, 6.294, 0.89], [7.553, 1.259, 0.89], [7.553, 3.777, 0.89], [3.777, 3.777, 1.78], [3.777, 6.294, 1.78], [3.777, 1.259, 1.78], [6.294, 3.777, 1.78], [6.294, 6.294, 1.78], [6.294, 1.259, 1.78], [1.259, 3.777, 1.78], [1.259, 6.294, 1.78], [1.259, 1.259, 1.78], [3.777, 5.036, 2.67], [3.777, 7.553, 2.67], [3.777, 2.518, 2.67], [6.294, 5.036, 2.67], [6.294, 7.553, 2.67], [6.294, 2.518, 2.67], [1.259, 5.036, 2.67], [1.259, 7.553, 2.67], [1.259, 2.518, 2.67], [5.036, 2.518, 3.561], [5.036, 5.036, 3.561], [5.036, 0.0, 3.561], [7.553, 2.518, 3.561], [7.553, 5.036, 3.561], [7.553, 0.0, 3.561], [2.518, 2.518, 3.561], [2.518, 5.036, 3.561], [2.518, 0.0, 3.561], [-0.01, 1.256, 4.44], [5.029, 1.26, 4.437], [0.008, 3.778, 4.434], [5.025, 3.78, 4.442], [5.032, 6.288, 4.446], [7.549, 6.295, 4.442], [2.518, 1.25, 4.46], [2.525, 6.299, 4.464], [2.522, 3.782, 4.477], [6.291, 1.278, 5.294], [6.298, 3.786, 5.28], [6.293, 6.282, 5.305], [1.255, 6.284, 5.356], [1.248, 1.252, 5.348], [3.778, 1.26, 5.358], [3.787, 3.776, 5.373], [1.25, 3.772, 5.37], [3.781, 6.291, 5.368], [6.271, 0.008, 6.13], [6.294, 2.565, 6.153], [6.284, 4.998, 6.178], [1.231, -0.004, 6.228], [3.788, 2.502, 6.26], [1.237, 5.049, 6.276], [1.242, 2.489, 6.258], [3.812, 5.052, 6.283], [3.81, 0.001, 6.281], [5.103, 2.465, 7.041], [7.452, 0.018, 7.066], [5.096, 5.083, 7.111], [7.47, 5.038, 7.121], [7.487, 2.509, 7.125], [5.108, 0.023, 7.14], [2.529, 2.497, 7.176], [2.548, 0.014, 7.187], [2.548, 5.059, 7.202], [7.113, 1.271, 7.903], [7.088, 6.284, 7.939], [5.494, 6.293, 7.946], [5.463, 1.323, 7.951], [2.415, 6.302, 8.002], [7.463, 3.792, 8.01], [2.49, 3.755, 8.03], [2.57, 1.284, 8.11], [1.202, 3.78, 8.749], [5.08, 3.676, 8.809], [1.068, 7.524, 9.042], [4.149, 0.867, 9.891], [5.966, 6.416, 10.186], [2.321, 2.716, 10.178], [0.157, 4.489, 10.36], [3.143, 5.611, 10.426], [6.866, 1.726, 10.57], [4.973, 3.647, 11.612], [1.201, 7.377, 11.683], [4.056, 6.456, 12.989], [0.307, 2.686, 13.025], [6.868, 5.518, 12.979], [3.124, 1.714, 12.886], [2.166, 4.549, 12.959], [5.926, 0.776, 13.039], [1.224, 7.4, 14.282], [4.986, 3.605, 14.238], [2.17, 2.67, 15.57], [5.931, 6.455, 15.586], [0.284, 4.556, 15.585], [4.046, 0.784, 15.579], [3.105, 5.5, 15.604], [6.888, 1.729, 15.635], [1.227, 7.393, 16.926], [4.988, 3.613, 16.893], [4.05, 6.456, 18.24], [0.28, 2.669, 18.258], [6.885, 5.505, 18.192], [3.102, 1.73, 18.223], [2.166, 4.554, 18.24], [5.937, 0.789, 18.257], [1.216, 7.396, 19.581], [5.002, 3.612, 19.525], [2.156, 2.662, 20.885], [5.912, 6.461, 20.78], [0.29, 4.531, 20.784], [4.06, 0.778, 20.84], [3.092, 5.496, 20.881], [6.888, 1.714, 20.943]]}, "structure_relaxed_in_r2scan": {"lattice_angstrom": [[7.553, 0.0, 0.0], [0.0, 7.553, 0.0], [0.13, 2.527, 33.69]], "species": ["Nb", "Nb", "Sb", "Sb", "Nb", "Nb", "Nb", "Nb", "Nb", "Nb", "C", "C", "C", "C", "C", "C", "C", "C", "C", "C", "C", "C", "C", "C", "C", "C", "C", "C", "C", "C", "C", "C", "C", "C", "C", "C", "C", "C", "C", "C", "C", "C", "C", "C", "C", "C", "C", "C", "C", "C", "C", "C", "C", "C", "C", "C", "C", "C", "C", "C", "C", "C", "C", "C", "C", "C", "C", "C", "C", "C", "C", "C", "C", "C", "C", "C", "C", "C", "C", "C", "C", "C", "C", "C", "C", "C", "C", "C", "C", "C", "C", "C", "C", "C", "C", "C", "C", "C", "C", "C", "C", "C", "C", "C", "C", "C", "C", "C", "C", "C", "C", "C", "C", "C", "C", "C", "C", "C", "C", "C", "C", "C", "C", "C", "C", "C", "C", "C", "C", "C", "C", "C", "C", "C", "C", "C", "C", "C", "C", "C", "C", "C", "C", "C", "C", "C", "C", "C", "C", "C", "C", "C", "C", "C", "C", "C", "C", "C", "C", "C", "C", "C", "C", "C", "C", "C", "C", "C", "C", "C", "C", "C", "C", "C", "C", "C", "C", "C", "C", "C", "Nb", "Nb", "Nb", "Nb", "Nb", "Nb", "Sb", "Sb", "Nb", "Nb", "Nb", "Nb", "Sb", "Sb", "Nb", "Nb", "Nb", "Nb", "Nb", "Nb", "Nb", "Nb", "Sb", "Sb", "Nb", "Nb", "Nb", "Nb", "Sb", "Sb", "Nb", "Nb", "Nb", "Nb", "Nb", "Nb", "Nb", "Nb", "Sb", "Sb"], "cartesian_positions_angstrom": [[4.948, 1.199, -11.606], [1.196, 4.968, -11.491], [6.839, 3.079, -10.43], [3.195, 6.861, -10.291], [3.935, 3.971, -10.177], [1.965, 2.147, -9.886], [5.966, 5.838, -9.91], [0.316, 0.09, -10.038], [5.015, 1.323, -9.031], [1.282, 4.951, -8.772], [6.326, 7.492, -8.102], [1.235, 7.422, -8.067], [3.73, 0.079, -8.01], [1.252, 2.775, -7.986], [3.765, 2.97, -7.947], [6.352, 4.609, -7.952], [3.742, 4.553, -7.959], [6.303, 2.941, -7.899], [2.493, 7.532, -7.209], [5.034, 7.532, -7.18], [7.545, 7.522, -7.202], [0.009, 2.579, -7.139], [2.492, 2.601, -7.129], [5.042, 4.965, -7.155], [5.046, 2.616, -7.08], [2.574, 4.963, -7.058], [7.501, 4.958, -7.047], [7.548, 1.261, -6.294], [2.513, 1.28, -6.291], [5.037, 6.26, -6.293], [2.538, 6.268, -6.266], [5.041, 1.273, -6.249], [7.537, 6.26, -6.262], [2.491, 3.78, -6.146], [0.027, 3.775, -6.149], [5.036, 3.794, -6.138], [1.256, 1.265, -5.382], [3.772, 1.265, -5.371], [6.301, 1.265, -5.366], [6.291, 6.29, -5.361], [3.78, 6.293, -5.364], [1.259, 6.282, -5.368], [1.257, 3.77, -5.282], [3.77, 3.777, -5.291], [6.301, 3.778, -5.288], [1.26, -0.0, -4.476], [3.781, 0.002, -4.469], [6.291, 7.554, -4.468], [6.295, 2.512, -4.44], [1.258, 2.507, -4.441], [3.776, 2.511, -4.442], [1.259, 5.04, -4.439], [3.776, 5.041, -4.441], [6.294, 5.04, -4.439], [0.0, 0.0, -3.561], [0.0, 2.518, -3.561], [0.0, 5.036, -3.561], [2.518, 0.0, -3.561], [2.518, 2.518, -3.561], [2.518, 5.036, -3.561], [5.036, 0.0, -3.561], [5.036, 2.518, -3.561], [5.036, 5.036, -3.561], [0.0, 1.259, -2.67], [0.0, 3.777, -2.67], [0.0, 6.294, -2.67], [2.518, 1.259, -2.67], [2.518, 3.777, -2.67], [2.518, 6.294, -2.67], [5.036, 1.259, -2.67], [5.036, 3.777, -2.67], [5.036, 6.294, -2.67], [1.259, 6.294, -1.78], [1.259, 1.259, -1.78], [1.259, 3.777, -1.78], [3.777, 6.294, -1.78], [3.777, 1.259, -1.78], [3.777, 3.777, -1.78], [6.294, 6.294, -1.78], [6.294, 1.259, -1.78], [6.294, 3.777, -1.78], [1.259, 7.553, -0.89], [1.259, 2.518, -0.89], [1.259, 5.036, -0.89], [3.777, 7.553, -0.89], [3.777, 2.518, -0.89], [3.777, 5.036, -0.89], [6.294, 7.553, -0.89], [6.294, 2.518, -0.89], [6.294, 5.036, -0.89], [2.518, 5.036, 0.0], [2.518, 0.0, 0.0], [2.518, 2.518, 0.0], [5.036, 5.036, 0.0], [5.036, 0.0, 0.0], [5.036, 2.518, 0.0], [7.553, 5.036, 0.0], [7.553, 0.0, 0.0], [7.553, 2.518, 0.0], [2.518, 6.294, 0.89], [2.518, 1.259, 0.89], [2.518, 3.777, 0.89], [5.036, 6.294, 0.89], [5.036, 1.259, 0.89], [5.036, 3.777, 0.89], [7.553, 6.294, 0.89], [7.553, 1.259, 0.89], [7.553, 3.777, 0.89], [3.777, 3.777, 1.78], [3.777, 6.294, 1.78], [3.777, 1.259, 1.78], [6.294, 3.777, 1.78], [6.294, 6.294, 1.78], [6.294, 1.259, 1.78], [1.259, 3.777, 1.78], [1.259, 6.294, 1.78], [1.259, 1.259, 1.78], [3.777, 5.036, 2.67], [3.777, 7.553, 2.67], [3.777, 2.518, 2.67], [6.294, 5.036, 2.67], [6.294, 7.553, 2.67], [6.294, 2.518, 2.67], [1.259, 5.036, 2.67], [1.259, 7.553, 2.67], [1.259, 2.518, 2.67], [5.036, 2.518, 3.561], [5.036, 5.036, 3.561], [5.036, 0.0, 3.561], [7.553, 2.518, 3.561], [7.553, 5.036, 3.561], [7.553, 0.0, 3.561], [2.518, 2.518, 3.561], [2.518, 5.036, 3.561], [2.518, 0.0, 3.561], [0.002, 1.259, 4.439], [5.029, 1.26, 4.442], [0.004, 3.775, 4.442], [5.032, 3.776, 4.444], [5.029, 6.293, 4.443], [7.554, 6.293, 4.441], [2.517, 1.254, 4.466], [2.516, 6.299, 4.466], [2.52, 3.778, 4.476], [6.291, 1.267, 5.294], [6.297, 3.775, 5.295], [6.288, 6.287, 5.298], [1.25, 6.297, 5.357], [1.25, 1.256, 5.356], [3.782, 1.251, 5.366], [3.791, 3.776, 5.374], [1.251, 3.778, 5.372], [3.78, 6.303, 5.365], [6.269, 0.005, 6.142], [6.294, 2.548, 6.168], [6.292, 5.001, 6.167], [1.233, 0.003, 6.244], [3.798, 2.5, 6.269], [1.236, 5.051, 6.267], [1.246, 2.497, 6.268], [3.799, 5.058, 6.269], [3.811, -0.001, 6.299], [5.108, 2.47, 7.068], [7.446, 0.014, 7.083], [5.1, 5.078, 7.086], [7.484, 5.032, 7.117], [7.491, 2.506, 7.131], [5.103, 0.003, 7.163], [2.53, 2.486, 7.17], [2.527, -0.002, 7.173], [2.541, 5.038, 7.184], [7.132, 1.265, 7.92], [7.097, 6.29, 7.938], [5.515, 6.254, 7.964], [5.448, 1.314, 7.967], [2.406, 6.262, 7.987], [7.47, 3.79, 8.018], [2.505, 3.745, 8.029], [2.565, 1.274, 8.1], [1.214, 3.782, 8.748], [5.1, 3.771, 8.824], [1.179, 7.5, 9.061], [4.154, 0.926, 9.926], [6.029, 6.468, 10.195], [2.431, 2.877, 10.229], [0.185, 4.46, 10.38], [3.168, 5.73, 10.414], [6.848, 1.717, 10.528], [5.017, 3.721, 11.604], [1.224, 7.437, 11.698], [4.102, 6.527, 13.032], [0.353, 2.736, 12.995], [6.909, 5.576, 12.965], [3.173, 1.773, 12.89], [2.203, 4.617, 12.979], [5.974, 0.822, 13.073], [1.264, 7.442, 14.303], [5.047, 3.674, 14.254], [2.219, 2.742, 15.586], [5.984, 6.525, 15.576], [0.339, 4.6, 15.58], [4.107, 0.83, 15.566], [3.156, 5.558, 15.621], [6.945, 1.794, 15.642], [1.277, 7.455, 16.923], [5.038, 3.659, 16.89], [4.122, 6.504, 18.243], [0.345, 2.727, 18.251], [6.94, 5.561, 18.177], [3.156, 1.783, 18.203], [2.197, 4.614, 18.236], [5.974, 0.839, 18.253], [1.266, 7.444, 19.564], [5.045, 3.681, 19.502], [2.213, 2.729, 20.84], [5.971, 6.514, 20.768], [0.334, 4.572, 20.782], [4.114, 0.83, 20.8], [3.14, 5.559, 20.884], [6.927, 1.758, 20.932]]}}], "notes_on_the_results": {"notes": ["the search could add or remove atoms at the chemical potentials given, as if from a reservoir, and the interface energy includes what that gained; had the two crystals been their only source, with pure elements left over, the same cells would give 3.94 J/m², or less if those elements reacted in turn"]}, "run_times": ["structure search with the learned potential PET-MAD, 4 runs (109 to 220 atoms): 715 to 1,099 s each on 16 vCPUs (AMD EPYC).", "r²SCAN relaxation in our DFT code, 3 runs (109 to 220 atoms): 257 to 824 s each on 16 vCPUs (Intel Xeon).", "r²SCAN single point in our DFT code (162 atoms): 501 s on 16 vCPUs (Intel Xeon).", "r²SCAN single point in our DFT code, 2 runs (109 to 220 atoms): 71 to 246 s each on 16 vCPUs (Intel Xeon)."]}